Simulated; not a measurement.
{"formula": "CsTl2LaBr6", "space_group": "R3", "property": "refractive index and optical absorption", "method": {"name": "r²SCAN with spin–orbit coupling, by independent particles, with the shift that would give HSE06's gap without the coupling, and without excitons, local fields or phonons", "program": "dft", "known_error": "In our tests it missed 15 measured gaps of compounds of Tl, Pb or Bi by 0.4 eV on average, mostly too low, and eight refractive indices were 4% too high."}, "notes": ["Each transition is smeared by 0.1 eV, which limits how well an onset is placed.", "r²SCAN misplaces the f levels of La, so the transitions from or to them are unreliable.", "In our tests on five halides of Tl or Pb, HSE06's gap with the coupling was 0.4 to 1.0 eV narrower than the measured one.", "The remaining notes are on the crystal's structure and ground state.", "Without spin–orbit coupling, the gap in r²SCAN+rVV10 of a halide of Tl or Pb is typically about 10% too narrow.", "With spin–orbit coupling a gap in r²SCAN+rVV10 is usually too narrow, so it needn't be nearer the real one than the gap without."], "caution": "The crystal's structure or ground state is in some doubt; see the notes after the results.", "structure": {"cell": {"a": 8.372, "c": 20.338}, "sites": [["Cs", "3a", 0, 0, 0], ["Tl", "3a", 0, 0, 0.2158], ["Tl", "3a", 0, 0, 0.7398], ["La", "3a", 0, 0, 0.5276], ["Br", "9b", 0.0543, 0.7056, 0.1198], ["Br", "9b", 0.0905, 0.3781, 0.2893]], "relaxed_in": "r²SCAN+rVV10", "starting_structure": "a calculated one from the Alexandria database"}, "values": {"refractive_index_at_long_wavelengths": 1.84, "electronic_permittivity": 3.38, "refractive_index_at_589_nm": 1.89, "refractive_index_at_589_nm_by_polarisation": {"across c": 1.9, "along c": 1.87}, "birefringence_at_long_wavelengths": 0.024, "birefringence_at_589_nm": 0.028, "abbe_number": 23, "onset_of_direct_absorption_at_1_per_μm_eV": 4.68, "onset_above_band_gap_eV": 0.25, "onset_of_direct_absorption_at_10_per_μm_eV": 4.88, "direct_absorption_at_589_nm_per_μm": 0, "efficiency_of_an_ideal_solar_cell_0.5_μm_thick_by_direct_absorption_percent": 0.0}, "ground_state": {"method": "r²SCAN+rVV10", "program": "dft", "energy_above_hull_meV_per_atom": 84, "magnetic_order": "none"}, "notes_on_the_results": {"notes": ["Every transition is moved up by 1.03 eV, which without the coupling would make the least direct gap 4.80 eV, as in HSE06. The coupling narrows r²SCAN's least direct gap by 0.12 eV, to 3.65 eV, which the shift makes 4.68 eV. It narrows r²SCAN's band gap by 0.17 eV, and the same change turns the 4.60 eV in HSE06 into 4.42 eV.", "Up to 12 eV, the mean ε₂, smoothed by 0.1 eV, has peaks of 4.4 at 6.5 eV and 3.3 at 8.8 eV.", "Without the coupling, by the same functional and shift, absorption would reach 1 per μm at 4.89 eV, which is 0.29 eV above its band gap of 4.60 eV; the index at 589 nm would be 1.87; the Abbe number would be 25.6; a film's efficiency would be 0.0%.", "HSE06's own gap with the coupling is 4.16 eV, where this spectrum takes 4.42.", "The remaining notes are on the crystal's structure and ground state.", "The crystal's relaxation moved far from the starting structure."]}, "run_times": {"this_property": ["r²SCAN single point, 2 runs (10 atoms): 13 s (3×3×3 k-mesh) and 16 s (98 k-points) on 4 vCPUs (Intel Xeon).", "r²SCAN single point with band energies, 2 runs (10 atoms, 3×3×3 k-mesh): 23 s (bands at 18 k-points) and 28 s (bands at 44 k-points) on 4 vCPUs (Intel Xeon).", "HSE06 single point with band energies (10 atoms, 16 k-points, bands at 4 k-points): 26 s on 16 vCPUs (Intel Xeon).", "r²SCAN+SOC single point with band energies (10 atoms, 3×3×3 k-mesh, with a search for the band edges over many further k-points): 9 s on 16 vCPUs (Intel Xeon).", "r²SCAN+SOC single point with independent-particle optics (10 atoms, 50 k-points, 1,350-point k-mesh for the optics, 250 bands): 17 min on 16 vCPUs (Intel Xeon).", "r²SCAN single point with independent-particle optics (10 atoms, 50 k-points, 1,350-point k-mesh for the optics, 125 bands): 2.0 min on 16 vCPUs (Intel Xeon).", "r²SCAN single point with independent-particle optics (10 atoms, 50 k-points, 125 bands, k·p interpolation between the k-points): 56 s on 4 vCPUs (Intel Xeon).", "Together these used 5.4 vCPU-hours."]}}